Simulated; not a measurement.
{"formula": "SrPt2In3", "space_group": "Cmcm", "property": "electric field gradients and quadrupole couplings", "method": {"name": "r²SCAN", "program": "dft", "known_error": "These runs use's own PAW data, which differ from the ground state's."}, "notes": ["The gradients are for atoms at rest. Vzz is the tensor's principal value of largest size. A coupling is the size of eQVzz/h, for the isotope's tabulated quadrupole moment Q (Stone, IAEA, INDC(NDS)-0833, 2021). A site's number counts its element's sites in the structure's order.", "Spin–orbit coupling is left out, which can move the gradients at and beside Pt and In. In our tests it moved some heavy elements' by next to nothing, and Bi's in Bi₂Se₃ by over half.", "At Sr, In1 and In2, a coarser mesh of k-points may change the gradient by up to a quarter, or by 0.04 × 10²¹ V/m² where it is small.", "We haven't compared a gradient at Pt with measurement, so the known error doesn't cover it."], "values": {"sites": {"Sr": {"Vzz_1e21_V_per_m2": -7.11, "asymmetry": 0.45, "isotope": "87Sr", "quadrupole_coupling_size_MHz": 52.4, "highest_NQR_line_MHz": 8.59}, "Pt": {"Vzz_1e21_V_per_m2": -8.43, "asymmetry": 0.05, "Vzz_axis": "towards a neighbouring Pt"}, "In1": {"Vzz_1e21_V_per_m2": 17.2, "asymmetry": 0.32, "isotope": "115In", "quadrupole_coupling_size_MHz": 320, "highest_NQR_line_MHz": 53.0}, "In2": {"Vzz_1e21_V_per_m2": -11.8, "asymmetry": 0.47, "isotope": "115In", "quadrupole_coupling_size_MHz": 220, "highest_NQR_line_MHz": 36.0}}}, "structure": {"cell": {"a": 10.38, "b": 8.999, "c": 5.805}, "sites": [["Sr", "4c", 0, 0.1311, 0.25], ["Pt", "8e", 0.2718, 0, 0], ["In", "4c", 0, 0.5093, 0.25], ["In", "8g", 0.1719, 0.7721, 0.25]], "relaxed_in": "r²SCAN", "starting_structure": "a guess, made by putting other elements into a known structure and scaling its cell"}, "ground_state": {"method": "r²SCAN", "program": "dft", "energy_above_hull_meV_per_atom": 105, "magnetic_order": "none"}, "notes_on_the_results": {"notes": ["Among the atoms of Pt, Vzz lies along 2 different directions.", "By Löwdin's projections in the DFT code, Pt's d orbitals hold 9.08 electrons, and dxy + dx²−y² − (dxz + dyz)/2 − dz² is +0.08, with z along the axis of Vzz. These counts move charge from anions to cations, so they compare only between sites with like neighbours, and to about 0.03 electron. A positive imbalance makes Vzz more positive, but uneven p orbitals, which aren't counted, often outweigh it.", "The gradient at Pt is what is left of large parts that cancel."]}, "run_times": {"this_property": ["r²SCAN single point with electric field gradients (12 atoms, 686 k-points): 68 s on 4 vCPUs (Intel Xeon).", "r²SCAN single point with electric field gradients on a coarser k-mesh as a check (12 atoms, 336 k-points): 29 s on 4 vCPUs (Intel Xeon).", "r²SCAN single point (12 atoms, 336 k-points): 15 s on 16 vCPUs (AMD EPYC).", "Together these used 10 vCPU-minutes."]}}